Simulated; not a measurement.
{"series": "Ions by the loss of OH from Pt(OH)X, in the gas", "what_changes": "the ligand X", "about": "These values are gathered from the members' own records, and the series may have further members that aren't given here. A pair of members is compared in the methods that have both. The methods disagree on it if two put it in opposite orders, each by more than any stated margin, and it's otherwise too close to tell if one is within that margin. Signs are counted likewise. A percentage is null where the mean size is within the margin. Agreement between methods doesn't show that they're right.", "quantities": [{"quantity": "the threshold at 0 K of dissociative attachment, with the electron on what is lost, in eV", "methods_and_checks": ["A threshold is the least energy that an electron has to bring for the parts at rest, with no barrier or resonance calculated, and a negative one means that the step gives out energy. Single points in PySCF, in a triple-zeta basis with diffuse functions (quadruple zeta for CCSD(T)), on ωB97X-D3(BJ) structures, with a shared spin–orbit shift and, unless the value is vertical, zero-point energy. A member may never have been made. Each ion has the lowest form that any start reached. Other isomers weren't searched for, and may lie lower. Thresholds of attachment aren't checked against measurements."], "members": [{"member": "e⁻ + PtCp(OH) → PtCp + OH⁻ (X = Cp)", "ωB97M-V": 2.12, "PBE0-D3(BJ)": 2.11, "r²SCAN-D4": 2.17, "B2GP-PLYP-D3(BJ)": 2.18, "CCSD(T)": 2.18}, {"member": "e⁻ + Pt(OH)2 → Pt(OH) + OH⁻ (X = OH, hydroxo)", "note": "The singlet of Pt(OH)2 lies too close to its triplet to be sure of its spin.", "ωB97M-V": 1.78, "PBE0-D3(BJ)": 1.93, "r²SCAN-D4": 2.07, "B2GP-PLYP-D3(BJ)": 1.71, "CCSD(T)": 1.67}, {"member": "e⁻ + Pt(OH)(acac) → Pt(acac) + OH⁻ (X = acac, acetylacetonato)", "ωB97M-V": 1.84, "PBE0-D3(BJ)": 2.0, "r²SCAN-D4": 2.17, "B2GP-PLYP-D3(BJ)": 1.87}, {"member": "e⁻ + Pt(OH)(hfac) → Pt(hfac) + OH⁻ (X = hfac, hexafluoroacetylacetonato)", "ωB97M-V": 1.67, "PBE0-D3(BJ)": 1.85, "r²SCAN-D4": 2.05, "B2GP-PLYP-D3(BJ)": 1.71}, {"member": "e⁻ + Pt(OH)(Me-amd) → Pt(Me-amd) + OH⁻ (X = Me-amd, N,N'-dimethylacetamidinato)", "ωB97M-V": 2.4, "PBE0-D3(BJ)": 2.57, "r²SCAN-D4": 2.74, "B2GP-PLYP-D3(BJ)": 2.53}, {"member": "e⁻ + Pt(OH)(dmap) → Pt(dmap) + OH⁻ (X = dmap, 1-dimethylamino-2-propoxo)", "ωB97M-V": 2.24, "PBE0-D3(BJ)": 2.39, "r²SCAN-D4": 2.54, "B2GP-PLYP-D3(BJ)": 2.34}], "agreement": {"margin": 0.05, "all methods": {"on_each_member's_sign": {"agree": 6, "disagree": 0}, "on_each_pair's_order": {"agree": 13, "disagree": 0, "too_close_to_tell": 2}}, "PBE0-D3(BJ) against ωB97M-V": {"on_each_member's_sign": {"agree": 6, "disagree": 0}, "on_each_pair's_order": {"agree": 15, "disagree": 0}, "mean_difference": 0.133, "mean_absolute_difference_as_percent_of_the_mean_size": 6.8, "mean_absolute_difference_in_changes_between_members_as_percent_of_their_mean_size": 19.2}, "r²SCAN-D4 against ωB97M-V": {"on_each_member's_sign": {"agree": 6, "disagree": 0}, "on_each_pair's_order": {"agree": 13, "disagree": 0, "too_close_to_tell": 2}, "mean_difference": 0.282, "mean_absolute_difference_as_percent_of_the_mean_size": 14.0, "mean_absolute_difference_in_changes_between_members_as_percent_of_their_mean_size": 34.5}, "B2GP-PLYP-D3(BJ) against ωB97M-V": {"on_each_member's_sign": {"agree": 6, "disagree": 0}, "on_each_pair's_order": {"agree": 14, "disagree": 0, "too_close_to_tell": 1}, "mean_difference": 0.0483, "mean_absolute_difference_as_percent_of_the_mean_size": 3.6, "mean_absolute_difference_in_changes_between_members_as_percent_of_their_mean_size": 23.2}, "CCSD(T) against ωB97M-V": {"on_each_member's_sign": {"agree": 2, "disagree": 0}, "on_each_pair's_order": {"agree": 1, "disagree": 0}, "mean_difference": -0.025, "mean_absolute_difference_as_percent_of_the_mean_size": 4.4, "mean_absolute_difference_in_changes_between_members_as_percent_of_their_mean_size": 50.0}}}, {"quantity": "the threshold at 0 K of dissociative ionisation, in eV", "methods_and_checks": ["A threshold is the least energy that an electron has to bring for the parts at rest, with no barrier or resonance calculated, and a negative one means that the step gives out energy. Single points in PySCF, in a triple-zeta basis with diffuse functions (quadruple zeta for CCSD(T)), on ωB97X-D3(BJ) structures, with a shared spin–orbit shift and, unless the value is vertical, zero-point energy. A member may never have been made. Each ion has the lowest form that any start reached. Other isomers weren't searched for, and may lie lower. The check that follows covers only the members that are marked as within it. On 16 measured thresholds of dissociative ionisation (of halomethanes, three hydrides and three carbonyls), ωB97M-V is off by a mean of 0.25 eV (2.1%), which passes the limit of 3% that was set beforehand, as do its trends."], "members": [{"member": "e⁻ + PtCp(OH) → PtCp⁺ + OH + 2 e⁻ (X = Cp)", "note": "The triplet of PtCp⁺ lies too close to its singlet to be sure of its spin.", "ωB97M-V": 10.76, "PBE0-D3(BJ)": 10.81, "r²SCAN-D4": 11.06, "B2GP-PLYP-D3(BJ)": 10.87, "CCSD(T)": 10.93}, {"member": "e⁻ + Pt(OH)2 → Pt(OH)⁺ + OH + 2 e⁻ (X = OH, hydroxo)", "note": "The singlet of Pt(OH)2 lies too close to its triplet to be sure of its spin.", "ωB97M-V": 12.56, "PBE0-D3(BJ)": 12.65, "r²SCAN-D4": 13.0, "B2GP-PLYP-D3(BJ)": 12.72, "CCSD(T)": 12.78}, {"member": "e⁻ + Pt(OH)(acac) → Pt(acac)⁺ + OH + 2 e⁻ (X = acac, acetylacetonato)", "ωB97M-V": 10.6, "PBE0-D3(BJ)": 10.51, "r²SCAN-D4": 10.6, "B2GP-PLYP-D3(BJ)": 10.59}, {"member": "e⁻ + Pt(OH)(hfac) → Pt(hfac)⁺ + OH + 2 e⁻ (X = hfac, hexafluoroacetylacetonato)", "ωB97M-V": 11.59, "PBE0-D3(BJ)": 11.51, "r²SCAN-D4": 11.6, "B2GP-PLYP-D3(BJ)": 11.63}, {"member": "e⁻ + Pt(OH)(Me-amd) → Pt(Me-amd)⁺ + OH + 2 e⁻ (X = Me-amd, N,N'-dimethylacetamidinato)", "ωB97M-V": 10.34, "PBE0-D3(BJ)": 10.31, "r²SCAN-D4": 10.46, "B2GP-PLYP-D3(BJ)": 10.35}, {"member": "e⁻ + Pt(OH)(dmap) → Pt(dmap)⁺ + OH + 2 e⁻ (X = dmap, 1-dimethylamino-2-propoxo)", "ωB97M-V": 10.29, "PBE0-D3(BJ)": 10.23, "r²SCAN-D4": 10.38, "B2GP-PLYP-D3(BJ)": 10.27}], "agreement": {"margin": 0.05, "all methods": {"on_each_member's_sign": {"agree": 6, "disagree": 0}, "on_each_pair's_order": {"agree": 14, "disagree": 0, "too_close_to_tell": 1}}, "PBE0-D3(BJ) against ωB97M-V": {"on_each_member's_sign": {"agree": 6, "disagree": 0}, "on_each_pair's_order": {"agree": 14, "disagree": 0, "too_close_to_tell": 1}, "mean_difference": -0.02, "mean_absolute_difference_as_percent_of_the_mean_size": 0.6, "mean_absolute_difference_in_changes_between_members_as_percent_of_their_mean_size": 8.7}, "r²SCAN-D4 against ωB97M-V": {"on_each_member's_sign": {"agree": 6, "disagree": 0}, "on_each_pair's_order": {"agree": 14, "disagree": 0, "too_close_to_tell": 1}, "mean_difference": 0.16, "mean_absolute_difference_as_percent_of_the_mean_size": 1.5, "mean_absolute_difference_in_changes_between_members_as_percent_of_their_mean_size": 20.3}, "B2GP-PLYP-D3(BJ) against ωB97M-V": {"on_each_member's_sign": {"agree": 6, "disagree": 0}, "on_each_pair's_order": {"agree": 14, "disagree": 0, "too_close_to_tell": 1}, "mean_difference": 0.0483, "mean_absolute_difference_as_percent_of_the_mean_size": 0.5, "mean_absolute_difference_in_changes_between_members_as_percent_of_their_mean_size": 8.5}, "CCSD(T) against ωB97M-V": {"on_each_member's_sign": {"agree": 2, "disagree": 0}, "on_each_pair's_order": {"agree": 1, "disagree": 0}, "mean_difference": 0.195, "mean_absolute_difference_as_percent_of_the_mean_size": 1.7, "mean_absolute_difference_in_changes_between_members_as_percent_of_their_mean_size": 2.8}}}, {"quantity": "the threshold at 0 K of dissociative attachment, with the electron on what remains, in eV", "methods_and_checks": ["A threshold is the least energy that an electron has to bring for the parts at rest, with no barrier or resonance calculated, and a negative one means that the step gives out energy. Single points in PySCF, in a triple-zeta basis with diffuse functions (quadruple zeta for CCSD(T)), on ωB97X-D3(BJ) structures, with a shared spin–orbit shift and, unless the value is vertical, zero-point energy. A member may never have been made. Each ion has the lowest form that any start reached. Other isomers weren't searched for, and may lie lower. Thresholds of attachment aren't checked against measurements."], "members": [{"member": "e⁻ + PtCp(OH) → PtCp⁻ + OH (X = Cp)", "ωB97M-V": 2.39, "PBE0-D3(BJ)": 2.28, "r²SCAN-D4": 2.38, "B2GP-PLYP-D3(BJ)": 2.28, "CCSD(T)": 2.39}, {"member": "e⁻ + Pt(OH)2 → Pt(OH)⁻ + OH (X = OH, hydroxo)", "note": "The singlet of Pt(OH)2 lies too close to its triplet to be sure of its spin.", "ωB97M-V": 1.79, "PBE0-D3(BJ)": 1.77, "r²SCAN-D4": 1.93, "B2GP-PLYP-D3(BJ)": 1.54, "CCSD(T)": 1.5}, {"member": "e⁻ + Pt(OH)(acac) → Pt(acac)⁻ + OH (X = acac, acetylacetonato)", "ωB97M-V": 2.46, "PBE0-D3(BJ)": 2.43, "r²SCAN-D4": 2.45, "B2GP-PLYP-D3(BJ)": 2.43}, {"member": "e⁻ + Pt(OH)(hfac) → Pt(hfac)⁻ + OH (X = hfac, hexafluoroacetylacetonato)", "note": "The singlet of Pt(hfac)⁻ lies too close to its triplet to be sure of its spin.", "ωB97M-V": 1.44, "PBE0-D3(BJ)": 1.42, "r²SCAN-D4": 1.44, "B2GP-PLYP-D3(BJ)": 1.38}, {"member": "e⁻ + Pt(OH)(Me-amd) → Pt(Me-amd)⁻ (rearranged) + OH (X = Me-amd, N,N'-dimethylacetamidinato)", "note": "Pt(Me-amd)⁻ has 1 stretched or broken Pt–N bond (4.16 Å). So this value isn't comparable with an intact ion's.", "ωB97M-V": 2.36, "PBE0-D3(BJ)": 2.35, "r²SCAN-D4": 2.42, "B2GP-PLYP-D3(BJ)": 2.25}, {"member": "e⁻ + Pt(OH)(dmap) → Pt(dmap)⁻ (rearranged) + OH (X = dmap, 1-dimethylamino-2-propoxo)", "note": "Pt(dmap)⁻ has 1 stretched or broken Pt–N bond (4.73 Å). So this value isn't comparable with an intact ion's.", "ωB97M-V": 2.76, "PBE0-D3(BJ)": 2.73, "r²SCAN-D4": 2.84, "B2GP-PLYP-D3(BJ)": 2.71}], "agreement": {"margin": 0.05, "all methods": {"on_each_member's_sign": {"agree": 6, "disagree": 0}, "on_each_pair's_order": {"agree": 13, "disagree": 0, "too_close_to_tell": 2}}, "PBE0-D3(BJ) against ωB97M-V": {"on_each_member's_sign": {"agree": 6, "disagree": 0}, "on_each_pair's_order": {"agree": 14, "disagree": 0, "too_close_to_tell": 1}, "mean_difference": -0.0367, "mean_absolute_difference_as_percent_of_the_mean_size": 1.7, "mean_absolute_difference_in_changes_between_members_as_percent_of_their_mean_size": 6.3}, "r²SCAN-D4 against ωB97M-V": {"on_each_member's_sign": {"agree": 6, "disagree": 0}, "on_each_pair's_order": {"agree": 13, "disagree": 0, "too_close_to_tell": 2}, "mean_difference": 0.0433, "mean_absolute_difference_as_percent_of_the_mean_size": 2.3, "mean_absolute_difference_in_changes_between_members_as_percent_of_their_mean_size": 12.5}, "B2GP-PLYP-D3(BJ) against ωB97M-V": {"on_each_member's_sign": {"agree": 6, "disagree": 0}, "on_each_pair's_order": {"agree": 14, "disagree": 0, "too_close_to_tell": 1}, "mean_difference": -0.102, "mean_absolute_difference_as_percent_of_the_mean_size": 4.6, "mean_absolute_difference_in_changes_between_members_as_percent_of_their_mean_size": 15.4}, "CCSD(T) against ωB97M-V": {"on_each_member's_sign": {"agree": 2, "disagree": 0}, "on_each_pair's_order": {"agree": 1, "disagree": 0}, "mean_difference": -0.145, "mean_absolute_difference_as_percent_of_the_mean_size": 6.9, "mean_absolute_difference_in_changes_between_members_as_percent_of_their_mean_size": 48.3}}}]}